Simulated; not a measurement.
{"formula": "Mg2In3Sn4", "space_group": "C2/m", "property": "orbital make-up of the electronic states", "method": {"name": "r²SCAN, with Löwdin's projections of the states", "program": "our DFT code", "known_error": "In our tests on 61 crystals, our DFT code and VASP agreed within 0.05 eV on a centre and 1 point on a share nine times in ten, but another choice of orbitals often changes a share by 10 to 60% of itself, and typically moves a centre by 0.1 eV, or by 0.3 for an early metal's d and 0.7 for a metal's p."}, "notes": ["Our DFT code projects the states on free atoms' orbitals, made orthogonal by Löwdin's method, and our own script averages over energy, so counts and shares are approximate.", "A shell's centre is the mean energy of the middle 80% of its filled states, over all its element's atoms, and its marks are the means around their 10% and 90% points. Its count includes its share of the bonds, so a formally empty shell has one too.", "Energies are from the Fermi level, and states are counted down to −17 eV. A shell may have gaps between its marks, so its centre is a mean and needn't be a level. Weight in a distant band can pull a mark far out, and the centre too.", "Densities of states are of both spins, and are converged to about 5%, except beside narrow peaks and in dips. Those at the Fermi level are averaged over about 0.1 eV, so beside a steep edge they take in its tail.", "The rest of the states lies in shells that aren't named, such as most elements' outer s, or in no orbital, as between the atoms. Most metals' empty p shells aren't projected on, so their neighbours' counts and shares take in part of that weight.", "These states are calculated without spin–orbit coupling, which would split In 5p and Sn 5p.", "The remaining notes are on the crystal's structure and ground state.", "r²SCAN puts grey tin, the reference for Sn, about 0.1 eV per atom too far below white tin, the metal (against the real difference in Mehl et al., arXiv:2010.07168). So a metal's formation energy can be about 0.1 eV too high for each Sn atom, as our fit to measured intermetallics also finds, with a wide scatter. That changes its energy above the hull only where elemental Sn is a competing phase."], "caution": "The crystal's structure or ground state is in some doubt; see the notes after the results.", "values": {"filled_shells": {"In 5s": {"electrons_per_atom": 1.4, "centre_eV": -4.79, "lower_mark_eV": -8.4, "upper_mark_eV": -1.1}, "In 5p": {"electrons_per_atom": 1.8, "centre_eV": -3.59, "lower_mark_eV": -8.4, "upper_mark_eV": -0.7}, "Sn 5s": {"electrons_per_atom": 1.6, "centre_eV": -7.01, "lower_mark_eV": -9.5, "upper_mark_eV": -2.5}, "Sn 5p": {"electrons_per_atom": 2.9, "centre_eV": -2.66, "lower_mark_eV": -6.6, "upper_mark_eV": -0.6}}, "states_at_the_fermi_level_per_eV_per_atom": 0.34, "mean_states_per_eV_per_atom_in_ranges_from_the_fermi_level": {"−1.5 to 0 eV": 0.47, "−0.3 to 0 eV": 0.37, "0 to 0.3 eV": 0.34, "0 to 1.5 eV": 0.42}, "shares_at_the_fermi_level_percent": {"Sn 5p": 54, "In 5p": 21, "In 5s": 10, "Sn 5s": 8, "the rest": 7}, "states_at_the_fermi_level_per_eV_per_atom_of_its_element": {"In 5s": 0.1, "In 5p": 0.21, "Sn 5s": 0.057, "Sn 5p": 0.41}}, "structure": {"cell": {"a": 9.123, "b": 4.091, "c": 13.093, "beta": 100.66}, "sites": [["Mg", "4i", 0.3358, 0, 0.7823], ["In", "2a", 0, 0, 0], ["In", "4i", 0.3203, 0, 0.4332], ["Sn", "4i", 0.0199, 0, 0.6847], ["Sn", "4i", 0.3494, 0, 0.1284]], "relaxed_in": "r²SCAN", "starting_structure": "a calculated one from the Alexandria database"}, "ground_state": {"method": "r²SCAN", "program": "our DFT code", "energy_above_hull_meV_per_atom": 108, "magnetic_order": "none"}, "notes_on_the_results": {"notes": ["Within 1.5 eV of the Fermi level the density of states, per eV and atom and averaged over about 0.1 eV, is highest (0.54) at −0.95 eV. Within 1.5 eV of the Fermi level it is lowest (0.34) at +0.15 eV.", "The remaining notes are on the crystal's structure and ground state.", "The crystal's relaxation moved far from the starting structure."]}, "run_times": {"this_property": ["Our DFT code, r²SCAN single point with density of states (9 atoms, 300 k-points, 1,620-point k-mesh for the density of states): 36 s on 16 vCPUs (AMD EPYC)."]}}